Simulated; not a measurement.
{"formula": "TlMnCr2O8", "space_group": "C2/m", "property": "effective masses", "method": {"name": "r²SCAN+U without spin–orbit coupling or phonons, as the bare bands' conductivity masses, averaged over each edge's carriers at 300 K", "program": "The DFT code and BoltzTraP2 26.3.1"}, "notes": ["A carrier's mass is the harmonic mean over directions.", "The distance to the next band is the least at one k-point, among the states within 0.1 eV of the edge.", "The masses are averaged over magnetic domains.", "The moments are held in their order, which a real crystal may have lost at 300 K. Another order, even of nearly the same energy, can halve or double a heavy mass.", "These masses can depend strongly on the U, and with the same U two codes differed by a quarter in one of our tests. Real carriers in such a crystal may hop as small polarons, which are left out.", "The remaining notes are on the crystal's structure and ground state.", "In our tests on oxides, the gap in r²SCAN with a U missed measured ones by 0.5 eV on average, and was about as often too wide as too narrow.", "r²SCAN+U can choose the wrong magnetic order, or give one to a crystal that really has none."], "caution": "Some of these results are doubtful; see the notes after them.", "values": {"electron_mass_mₑ": 9.6, "electron_masses_by_direction_mₑ": {"along b": 5.8, "at 3° from a": 9.1, "at 3° from the normal to the ab plane": 32}, "electron_density_of_states_mass_mₑ": 7.7, "effective_density_of_conduction_states_at_300_K_per_cm3": 5.4e+20, "distance_to_the_next_conduction_band_of_its_spin_eV": 0.62, "hole_mass_mₑ": 11, "hole_masses_by_direction_mₑ": {"at 6° from the normal to the bc plane": 5.6, "along b": 15, "at 6° from c": 36}, "hole_density_of_states_mass_mₑ": 8.0, "effective_density_of_valence_states_at_300_K_per_cm3": 5.7e+20, "distance_to_the_next_valence_band_of_its_spin_eV": 0.56}, "structure": {"cell": {"a": 8.92, "b": 5.428, "c": 7.77, "beta": 93.17}, "sites": [["Tl", "2a", 0, 0, 0], ["Mn", "2c", 0, 0, 0.5], ["Cr", "4i", 0.3771, 0, 0.6987], ["O", "4i", 0.2381, 0, 0.558], ["O", "4i", 0.3212, 0, 0.891], ["O", "8j", 0.0178, 0.2453, 0.3251]], "relaxed_in": "r²SCAN+U (U = 1.7 eV on Mn and 1 eV on Cr)", "starting_structure": "a calculated one from the Alexandria database"}, "ground_state": {"method": "r²SCAN+U", "program": "dft", "energy_above_hull_meV_per_atom": 23, "magnetic_order": "antiferromagnetic"}, "notes_on_the_results": {"notes": ["The gap of these bands, 1.35 eV, is well under HSE06's, 2.63, but HSE06 can overstate the gaps of such compounds, so either may be the nearer.", "The magnetic cell is twice as large as the crystal's primitive cell. That folds the bands, so the next band can be the same one, brought from another wavevector."], "on_the_method": {"known_error": "We have no test on magnets or on bands as narrow as its electrons' and holes', whose masses depend strongly on the functional and the U, and whose real carriers often hop as small polarons."}}, "run_times": {"this_property": ["r²SCAN+U single point with band energies, 4 runs (24 atoms, 120 k-points, spin-polarised): from 34 s (bands at 74 k-points) to 92 s (bands at 304 k-points) on 16 vCPUs (AMD EPYC), summing to 4.8 min.", "BoltzTraP2, band interpolation and Boltzmann transport (24 atoms, 4 bands, 338 irreducible k-points): 3 s on 4 vCPUs (Intel Xeon).", "Together these used 78 vCPU-minutes."]}}